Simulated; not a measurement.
{"formula": "Cu2InAlS4", "space_group": "I-42m", "property": "band gap", "method": {"name": "HSE06, without phonons or spin–orbit coupling, but for the values that name the coupling", "program": "dft", "known_error": "In our tests on 80 compounds of Cu or Ag, HSE06 missed the measured gap by 0.35 eV on average, and was usually too narrow."}, "values": {"band_gap_eV": 1.76, "gap_type": "direct", "valence_top_at": "Γ", "conduction_bottom_at": "Γ", "least_direct_gap_eV": 1.76, "band_gap_with_spin_orbit_eV": 1.73}, "structure": {"cell": {"a": 5.416, "c": 10.736}, "sites": [["Cu", "4d", 0, 0.5, 0.25], ["In", "2a", 0, 0, 0], ["Al", "2b", 0, 0, 0.5], ["S", "8i", 0.2324, 0.2324, 0.3688]], "relaxed_in": "r²SCAN", "starting_structure": "a calculated one from the Alexandria database"}, "ground_state": {"method": "r²SCAN", "program": "dft", "energy_above_hull_meV_per_atom": 4, "band_gap_eV": 0.89, "magnetic_order": "none"}, "notes_on_the_results": {"notes": ["The gap with spin–orbit coupling is HSE06's, less the 0.03 eV that the coupling takes from the gap in r²SCAN on this structure."]}, "run_times": {"this_property": ["HSE06 single point with band energies (8 atoms, 5×5×5 k-mesh, bands at 1 k-point): 43 s on 16 vCPUs (Intel Xeon).", "r²SCAN+SOC single point with band energies (8 atoms, 5×5×5 k-mesh, with a search for the band edges): 25 s on 16 vCPUs (AMD EPYC).", "Together these used 18 vCPU-minutes.", "Of these, the runs added for a study of the band edges with spin–orbit coupling used 6.7 vCPU-minutes."]}}